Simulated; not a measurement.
{"formula": "Y2C", "space_group": "R-3m", "property": "surface energy and work function", "of": {"face": "(0 0 0 1)", "termination": "Y, with C at 1.34 Å beneath it as cut"}, "method": {"name": "r²SCAN+rVV10 on a slab", "program": "dft", "known_error": "In our r²SCAN tests, work functions were 0.2 eV too low on average and up to 0.7 (37 faces of 16 crystals), and five elements' mean surface energies within 21% of measurement; compounds' are untested."}, "notes": ["The surface stress is rough: in our test on one face of a metal, it went from 0.8 to 1.9 N/m with the mesh and the thickness.", "Layers, chains or molecules can stay where the learned potential left them, with forces under the limit, so the outer atoms' moves are unsure.", "The cut breaks no bond between nearest neighbours.", "The slab is bare and stoichiometric. A learned potential (PET-OMat) chose its cut and starting positions, from which r²SCAN+rVV10 relaxed it. A reconstruction may have been missed, and no other thickness was tried."], "caution": "The crystal's structure or ground state is in some doubt; see the notes after the results.", "values": {"surface_energy_J_per_m2": 0.98, "cleavage_energy_meV_per_A2": 122.8, "work_function_eV": 4.0, "tensile_surface_stress_averaged_over_directions_N_per_m": 0.3, "outer_atoms_move_out_from_slab_middle_A": {"Y": -0.09}}, "structure": {"cell": {"a": 3.609, "c": 18.311}, "sites": [["Y", "6c", 0, 0, 0.2601], ["C", "3a", 0, 0, 0]], "relaxed_in": "r²SCAN+rVV10", "starting_structure": "a measured one from the Crystallography Open Database", "slab": {"atoms": 9, "thickness_A": 18.3, "surface_cell": {"a": 3.61, "b": 3.61, "gamma": 120.0}}}, "measured": ["The measured work function is 2.9 eV, by photoelectron spectroscopy, on a polycrystal (Zhang et al., Chemistry of Materials, 2014).", "A measured value depends on the face, and on how clean and flat the surface was."], "ground_state": {"method": "r²SCAN+rVV10", "program": "dft", "energy_above_hull_meV_per_atom": 0, "magnetic_order": "ferromagnetic"}, "notes_on_the_results": {"notes": ["The crystal's weak moment is left out, since the slab and the cell that it's set against were run without spin.", "The remaining notes are on the crystal's structure and ground state.", "Learned potentials relaxed some other structures of this formula and put them higher, and DFT didn't calculate them, so one may still be lower.", "DFT often gives a metal weak moments that the real one lacks, so this one's may not be real."]}, "run_times": {"this_property": ["The learned potential PET-OMat, first guess at the structure, which DFT may not use (3 atoms): 8 s on 4 vCPUs (AMD EPYC).", "The learned potential PET-OMat, screening and relaxations of candidate slabs (at most 96 atoms, 12 faces): 55 s on 16 vCPUs (AMD EPYC).", "r²SCAN+rVV10 relaxation in a fixed cell (9 atoms, 100 k-points, cell with vacuum, 5 steps): 20 s on 16 vCPUs (AMD EPYC).", "r²SCAN+rVV10 single point, 2 runs: 10 s (9 atoms, 225 k-points, cell with vacuum) and 10 s (3 atoms, 2,475 k-points) on 4 vCPUs (AMD EPYC).", "Together these used 22 vCPU-minutes."]}}